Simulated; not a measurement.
{"formula": "Sc3Co2In3", "space_group": "Immm", "property": "relaxed structure and formation energy", "method": {"name": "r²SCAN", "program": "dft", "known_error": "On magnetic metals in our tests, it missed measured formation enthalpies by 0.08 eV per atom and volumes by 2% on average. Its competing phases and elements may have used any of our builds. Put on one zero, their energies agreed within 0.13 meV per atom in nine of ten, but about one magnetic run in fifty ended in another state."}, "notes": ["A learned potential took the relaxation's first steps, and DFT finished it. No distortion of lower symmetry was looked for, except any that an order of spins or orbitals brings, so the crystal may be unstable against one.", "The hull is built from a list of measured and predicted phases of these elements, in the same method. Most of those were relaxed by a learned potential and then loosely by DFT, which in a few left the potential's cell as it was.", "In our tests the cohesive energies of 22 transition metals missed by 0.4 eV per atom on average, and a compound carries its elements' errors in proportion.", "The states at the Fermi level are averaged over about 0.1 eV.", "A label such as Sc1 counts that element's sites, in the structure's order.", "The formation energy is relative to hcp Sc (ferromagnetic in r²SCAN, unlike the real metal; the moments lower that metal by about 40 meV per Sc atom), ferromagnetic fcc Co (lower in r²SCAN than its usual form) and tetragonal In.", "Our list of phases has no other structure of this formula, so none was compared.", "r²SCAN puts the magnetic metals Cr, Fe and Co too low in energy beside many of their compounds, so one that has been made can seem unstable, most of all where that element is among its competing phases. In our tests, the formation energies of CoSb, Co₂P, Zr₂Co, HfCo₂, FeGe, FeSi and Cr₃Si lay about 0.1 to 0.2 eV per atom above measured ones, but those of Pt's alloys with Cr or Fe (CrPt₃, FePt, FePt₃ and Fe₃Pt) lay about as far below.", "r²SCAN can give a metal moments that are too large, or that the real one lacks, and can choose the wrong order."], "caution": "Some of these results are doubtful; see the notes after them.", "structure": {"cell": {"a": 4.4, "b": 4.467, "c": 15.475}, "sites": [["Sc", "2a", 0, 0, 0], ["Sc", "4j", 0.5, 0, 0.348], ["Co", "4i", 0, 0, 0.244], ["In", "2c", 0.5, 0.5, 0], ["In", "4j", 0.5, 0, 0.1476]], "relaxed_in": "r²SCAN", "before_relaxation": {"source": "a calculated one from the Alexandria database", "space_group": "C2/m", "cell": {"a": 15.732, "b": 4.389, "c": 4.646, "beta": 101.11}, "sites": [["Sc", "2a", 0, 0, 0], ["Sc", "4i", 0.1704, 0, 0.5964], ["Co", "4i", 0.2211, 0, 0.1198], ["In", "2d", 0, 0.5, 0.5], ["In", "4i", 0.3655, 0, 0.9103]]}}, "values": {"formation_energy_eV_per_atom": -0.376, "energy_above_hull_meV_per_atom": 49, "cohesive_energy_eV_per_atom": 3.97, "band_gap_eV": 0.0, "states_at_fermi_level_per_eV_per_atom": 0.58, "unenhanced_sommerfeld_coefficient_mJ_per_K2_per_mol_of_atoms": 1.37, "density_g_per_cm3": 6.52, "volume_Å3_per_atom": 19.01, "magnetic_order": "antiferromagnetic", "kind_of_order_is_decided_in_this_method": false, "net_moment_μB_per_formula_unit": 0.0, "dimensions_of_bonding": 3, "is_polar": false, "nearest_neighbours_Å": {"Sc–Co": 2.65, "Co–In": 2.66, "Sc–In": 3.1}, "neighbours": {"Sc1": "8 In (4 at 3.14 and 4 at 3.17 Å) and 4 Sc at 3.24 Å [cuboctahedron]", "Sc2": "4 Co (2 at 2.65 and 2 at 2.73 Å), 7 In (1 at 3.10, 4 at 3.14 and 2 at 3.22 Å) and 2 Sc at 3.24 Å", "Co": "4 Sc (2 at 2.65 and 2 at 2.73 Å), 4 In (2 at 2.66 and 2 at 2.79 Å) and 4 Co at 3.14 Å", "In1": "8 Sc (4 at 3.14 and 4 at 3.22 Å) and 4 In at 3.19 Å [cuboctahedron]", "In2": "4 Co (2 at 2.66 and 2 at 2.79 Å), 7 Sc (1 at 3.10, 4 at 3.14 and 2 at 3.17 Å) and 2 In at 3.19 Å"}, "lowest_mixture_of_other_formulas": [{"formula": "Sc11Co4In9", "space_group": "Cmmm", "share_of_atoms": 0.474, "formation_energy_eV_per_atom": -0.494, "structure_is_from": "Alexandria"}, {"formula": "Sc4Co2In5", "space_group": "P2/m", "share_of_atoms": 0.434, "formation_energy_eV_per_atom": -0.44, "structure_is_from": "OQMD"}, {"formula": "Co", "share_of_atoms": 0.092}], "energy_above_that_mixture_meV_per_atom": 49}, "notes_on_the_results": {"notes": ["The crystal's relaxation moved far from the starting structure.", "The crystal's relaxation began in space group C2/m with 8 atoms in the primitive cell, and ended within 0.03 Å of the higher symmetry of space group Immm.", "The magnetic order is undecided, since the lowest states are too close to rank with confidence."]}, "run_times": {"relaxation_and_ground_state": ["The learned potential PET-OMat, first guess at the structure, which DFT may not use (8 atoms): 8 s on 4 vCPUs (Intel Xeon).", "r²SCAN single point, 3 runs (8 atoms): from 12 s (280 k-points, light settings) to 25 s (288 k-points, light settings) on 4 vCPUs (Intel Xeon), summing to 55 s.", "r²SCAN single point, 32 runs: from 14 s (8 atoms, 320 k-points, spin-polarised, light settings) to 96 s (16 atoms, 384 k-points, spin-polarised) on 16 vCPUs (Intel Xeon), summing to 18 min.", "r²SCAN relaxation, 10 runs: from 24 s (8 atoms, 280 k-points, 5 steps) to 5.2 min (16 atoms, 384 k-points, spin-polarised, 19 steps) on 16 vCPUs (Intel Xeon), summing to 19 min.", "r²SCAN single point (16 atoms, 144 k-points, spin-polarised, light settings): 60 s on 16 vCPUs (Intel Xeon).", "r²SCAN single point with band energies (16 atoms, 324 k-points, bands at 222 k-points, spin-polarised): 2.2 min on 16 vCPUs (Intel Xeon).", "Together these used 11 vCPU-hours."]}}